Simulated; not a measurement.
{"material": "amorphous Mg₀.₉Zr₀.₁O₁.₁ on 4H-SiC", "family": "amorphous insulators on GaN and silicon carbide", "design": {"channel": "4H-SiC", "host": "Mg", "guest": "Zr", "share": 0.1, "nitrogen": 0}, "what": "one cell of amorphous Mg₀.₉Zr₀.₁O₁.₁", "formula": "Mg54Zr6O66", "method": "Quenched from the melt with the learned potential PET-MAD, which also gave the vibrations, and relaxed with its cell in r²SCAN (our DFT code). The gap with vibrations is from one snapshot, so its difference from the gap at rest is noisy. A gap is at Γ. It passes over one filled level for every 20 anions, and up to as many empty ones that are spread over fewer than ten atoms. The optical permittivity is from r²SCAN in VASP.", "check_against_measurements": {"summary": "Barriers for holes were compared with 18 photoemission values from three groups, mostly of simple oxides on GaN. A change of insulator within one group's values was 0.63 eV off, against 1.03 eV for predicting no change, but among the metal oxides alone it was hardly better than predicting no change. Barriers for electrons failed the same check (1.6 eV off, no better than no change), and oxynitrides, the interface's own dipole and the other properties are unchecked.", "properties": {"barrier for holes": {"bar": "missed, with an error in a change of 0.63 eV, where 0.5 was allowed and predicting no change gives 1.03", "least_change_taken_as_resolved": "0.65 eV"}}, "failed": {"barrier for electrons": "an error in a change of 1.63 eV, against a bar of 0.50 and 1.60 for predicting no change"}}, "known_limit": "Against 12 measured cases on GaN and SiC, ten of this method's conduction edges were within about 0.8 eV, as often high as low. MgO's was about 3 eV too low, and that of an oxide of Al and Ti 1.5 eV too high. So a change in the barrier for electrons between insulators was no better than predicting none.", "caveats": ["By our own rule, a cell is partly crystallised if its cations' strongest Bragg peak is over half a perfect crystal's. Glassy ones have 0.15 to 0.4 of it, and some lie between.", "The hybrid's gaps of these glasses can miss those of real films by about 2 eV either way. Silica's is 9.9 eV against a measured 8.9 (Afanas'ev and Stesmans, 2000), and MgO's barriers on GaN are 2.3 eV for holes and 0.1 for electrons, against a measured 1.2 and 2.8 (Supardan and colleagues, 2019)."], "quench_ps": 13.8, "partly_crystallised": false, "density_g_cm3": 3.272, "optical_permittivity_zz": 3.078, "gap_ev": {"r2scan": 3.74, "hse06": 4.711, "dielectric_dependent_pbe0": 6.146, "dielectric_dependent_pbe0_with_vibrations": 5.84}, "cations": {"Mg": {"anions_around": 4.704, "median_bond_angstrom": 2.031}, "Zr": {"anions_around": 6.167, "median_bond_angstrom": 2.142}}, "largest_force_left_ev_angstrom": 0.018, "structure_from_learned_potential": {"lattice_angstrom": [[11.403, 0.0, 0.0], [0.0, 11.403, 0.0], [0.0, 0.0, 11.403]], "sites_fractional": [["Mg", 0.4305, 0.9904, 0.5445], ["Mg", 0.1041, 0.8829, 0.9355], ["Mg", 0.715, 0.8772, 0.4413], ["O", 0.6944, 0.0342, 0.8431], ["O", 0.6407, 0.4466, 0.0774], ["O", 0.4948, 0.6531, 0.0444], ["Mg", 0.0917, 0.5213, 0.2536], ["O", 0.1605, 0.7329, 0.4726], ["O", 0.7914, 0.4655, 0.4672], ["O", 0.313, 0.1156, 0.1723], ["Mg", 0.6271, 0.4314, 0.434], ["Mg", 0.2545, 0.2279, 0.5849], ["O", 0.4058, 0.1784, 0.5144], ["O", 0.9958, 0.6692, 0.9917], ["Mg", 0.3426, 0.2676, 0.859], ["Mg", 0.5576, 0.3775, 0.9211], ["Mg", 0.6353, 0.8998, 0.1844], ["O", 0.3838, 0.1121, 0.9273], ["Mg", 0.0278, 0.7697, 0.3348], ["O", 0.7492, 0.6666, 0.0967], ["Mg", 0.5014, 0.6957, 0.8095], ["Mg", 0.0644, 0.9342, 0.1752], ["O", 0.5591, 0.5287, 0.831], ["Mg", 0.5982, 0.6106, 0.1821], ["O", 0.135, 0.9231, 0.33], ["O", 0.0099, 0.998, 0.0218], ["O", 0.5449, 0.4892, 0.2961], ["O", 0.5936, 0.2102, 0.1621], ["Mg", 0.8434, 0.0043, 0.191], ["O", 0.9176, 0.1736, 0.4846], ["O", 0.5053, 0.9354, 0.0751], ["Mg", 0.7506, 0.2045, 0.7835], ["O", 0.712, 0.1476, 0.6297], ["Mg", 0.0572, 0.0632, 0.4197], ["O", 0.8176, 0.5834, 0.8593], ["Mg", 0.2187, 0.8979, 0.479], ["O", 0.3999, 0.6588, 0.4406], ["O", 0.1782, 0.014, 0.8463], ["O", 0.5538, 0.8616, 0.5162], ["O", 0.3713, 0.7873, 0.2254], ["O", 0.227, 0.528, 0.3732], ["Mg", 0.7981, 0.2911, 0.543], ["Mg", 0.3346, 0.5065, 0.9917], ["O", 0.5352, 0.4319, 0.5809], ["Zr", 0.5436, 0.229, 0.6098], ["Mg", 0.886, 0.0661, 0.6137], ["Mg", 0.1415, 0.6439, 0.0679], ["Mg", 0.3937, 0.481, 0.3683], ["O", 0.2915, 0.9332, 0.6309], ["Mg", 0.2908, 0.9467, 0.2357], ["Mg", 0.3347, 0.1582, 0.3522], ["Mg", 0.8799, 0.5563, 0.0715], ["O", 0.18, 0.1855, 0.4355], ["O", 0.921, 0.8411, 0.2005], ["Mg", 0.5206, 0.6942, 0.5629], ["Mg", 0.3668, 0.9965, 0.7907], ["O", 0.8674, 0.7551, 0.4253], ["O", 0.7129, 0.3012, 0.9136], ["Mg", 0.0889, 0.1586, 0.8306], ["O", 0.991, 0.0923, 0.246], ["O", 0.6381, 0.2631, 0.4519], ["Mg", 0.1706, 0.4198, 0.735], ["Mg", 0.2693, 0.2978, 0.1331], ["O", 0.6415, 0.7697, 0.8588], ["O", 0.6344, 0.7622, 0.291], ["O", 0.6743, 0.65, 0.625], ["Mg", 0.6534, 0.9887, 0.6767], ["Mg", 0.6119, 0.9155, 0.9378], ["O", 0.1362, 0.2272, 0.0049], ["Mg", 0.264, 0.6922, 0.3202], ["Mg", 0.5079, 0.3635, 0.18], ["O", 0.3438, 0.3299, 0.2914], ["O", 0.8039, 0.2934, 0.2639], ["O", 0.2187, 0.901, 0.0737], ["Zr", 0.8517, 0.009, 0.9191], ["Mg", 0.4752, 0.8134, 0.3638], ["O", 0.3987, 0.8318, 0.8615], ["Mg", 0.8168, 0.6211, 0.5308], ["O", 0.1291, 0.6888, 0.2243], ["Mg", 0.8104, 0.7149, 0.2609], ["Mg", 0.4304, 0.463, 0.7203], ["O", 0.3671, 0.9656, 0.3869], ["Mg", 0.8743, 0.442, 0.3238], ["Mg", 0.6674, 0.4912, 0.6937], ["Zr", 0.3851, 0.7912, 0.0434], ["O", 0.9062, 0.389, 0.0351], ["Mg", 0.0746, 0.3915, 0.9868], ["O", 0.3045, 0.4418, 0.838], ["Mg", 0.1405, 0.9296, 0.7036], ["Mg", 0.9352, 0.8276, 0.5687], ["O", 0.7834, 0.3631, 0.7015], ["Mg", 0.2389, 0.0688, 0.008], ["O", 0.2702, 0.6677, 0.9663], ["Mg", 0.95, 0.2323, 0.331], ["O", 0.491, 0.2994, 0.7687], ["O", 0.2006, 0.2457, 0.7429], ["O", 0.2515, 0.4135, 0.5683], ["O", 0.4102, 0.3512, 0.0343], ["Mg", 0.1869, 0.3568, 0.4001], ["Zr", 0.2498, 0.599, 0.5498], ["O", 0.1135, 0.7867, 0.7978], ["Mg", 0.8614, 0.786, 0.0349], ["O", 0.0355, 0.376, 0.3231], ["O", 0.3893, 0.6444, 0.6798], ["O", 0.1528, 0.5941, 0.6981], ["O", 0.7913, 0.9143, 0.6053], ["Mg", 0.8528, 0.4133, 0.8519], ["O", 0.9133, 0.6864, 0.6613], ["O", 0.8883, 0.8445, 0.8674], ["O", 0.1804, 0.4701, 0.0968], ["Mg", 0.7701, 0.7427, 0.7524], ["O", 0.4989, 0.0575, 0.6856], ["O", 0.0407, 0.9626, 0.5679], ["Mg", 0.6776, 0.1725, 0.3158], ["Zr", 0.7498, 0.2982, 0.0872], ["Mg", 0.4683, 0.1128, 0.0782], ["O", 0.7499, 0.923, 0.0548], ["O", 0.9182, 0.5764, 0.2394], ["Mg", 0.0021, 0.1601, 0.0889], ["Zr", 0.0004, 0.6386, 0.8071], ["Mg", 0.2662, 0.709, 0.7958], ["Mg", 0.6621, 0.614, 0.9526], ["O", 0.7119, 0.0024, 0.3058], ["O", 0.0266, 0.4534, 0.8323], ["O", 0.9205, 0.1241, 0.7899], ["O", 0.8354, 0.1402, 0.0582]]}, "structure_after_r2scan": {"lattice_angstrom": [[11.469, -0.129, 0.026], [-0.129, 11.34, -0.104], [0.026, -0.104, 11.38]], "sites_fractional": [["Mg", 0.4289, 0.991, 0.5453], ["Mg", 0.0871, 0.8806, 0.9333], ["Mg", 0.7163, 0.8735, 0.4391], ["O", 0.6929, 0.031, 0.8406], ["O", 0.6369, 0.4456, 0.0802], ["O", 0.5062, 0.6677, 0.0366], ["Mg", 0.0964, 0.5196, 0.2514], ["O", 0.1611, 0.7316, 0.4741], ["O", 0.7967, 0.4626, 0.4662], ["O", 0.3094, 0.1124, 0.173], ["Mg", 0.6315, 0.4312, 0.4327], ["Mg", 0.258, 0.2283, 0.5842], ["O", 0.4075, 0.1773, 0.5139], ["O", 0.0005, 0.6768, 0.9897], ["Mg", 0.3421, 0.2667, 0.8574], ["Mg", 0.5574, 0.3801, 0.9215], ["Mg", 0.6338, 0.8989, 0.1829], ["O", 0.3787, 0.113, 0.928], ["Mg", 0.0284, 0.7665, 0.3297], ["O", 0.7536, 0.6657, 0.0951], ["Mg", 0.4984, 0.6917, 0.8245], ["Mg", 0.063, 0.9398, 0.1768], ["O", 0.5629, 0.5288, 0.8299], ["Mg", 0.5995, 0.6084, 0.1769], ["O", 0.1323, 0.9242, 0.3313], ["O", 0.0043, 0.0006, 0.0259], ["O", 0.5453, 0.4909, 0.2992], ["O", 0.5888, 0.2105, 0.1635], ["Mg", 0.8433, 0.0037, 0.1901], ["O", 0.9194, 0.1736, 0.489], ["O", 0.505, 0.9393, 0.0763], ["Mg", 0.7435, 0.2004, 0.7833], ["O", 0.7115, 0.1422, 0.6266], ["Mg", 0.0567, 0.065, 0.4216], ["O", 0.8234, 0.5811, 0.8612], ["Mg", 0.2162, 0.8993, 0.4794], ["O", 0.4021, 0.6623, 0.4455], ["O", 0.1699, 0.0129, 0.8492], ["O", 0.5573, 0.867, 0.5204], ["O", 0.3733, 0.7857, 0.2256], ["O", 0.2307, 0.5256, 0.3743], ["Mg", 0.7974, 0.2888, 0.5433], ["Mg", 0.3257, 0.5005, 0.9912], ["O", 0.5329, 0.4336, 0.5759], ["Zr", 0.5454, 0.2281, 0.6097], ["Mg", 0.8846, 0.0661, 0.6179], ["Mg", 0.1446, 0.6522, 0.0667], ["Mg", 0.3992, 0.4758, 0.3838], ["O", 0.2907, 0.9327, 0.6325], ["Mg", 0.2873, 0.9425, 0.2375], ["Mg", 0.3354, 0.1577, 0.352], ["Mg", 0.8849, 0.56, 0.0692], ["O", 0.1826, 0.1846, 0.4355], ["O", 0.9215, 0.8417, 0.1993], ["Mg", 0.5224, 0.6979, 0.5698], ["Mg", 0.3676, 0.9968, 0.7912], ["O", 0.8683, 0.7567, 0.4232], ["O", 0.7099, 0.2985, 0.9153], ["Mg", 0.0874, 0.1587, 0.8312], ["O", 0.9902, 0.0937, 0.2486], ["O", 0.6396, 0.262, 0.4524], ["Mg", 0.1711, 0.4176, 0.7348], ["Mg", 0.2677, 0.2946, 0.1337], ["O", 0.6454, 0.7709, 0.849], ["O", 0.6363, 0.7634, 0.2916], ["O", 0.6781, 0.651, 0.617], ["Mg", 0.6481, 0.983, 0.6711], ["Mg", 0.6087, 0.9132, 0.9353], ["O", 0.1333, 0.228, 0.0071], ["Mg", 0.2682, 0.6885, 0.322], ["Mg", 0.5034, 0.3637, 0.1823], ["O", 0.3444, 0.329, 0.2918], ["O", 0.8032, 0.292, 0.2641], ["O", 0.2138, 0.896, 0.0735], ["Zr", 0.8479, 0.0133, 0.9197], ["Mg", 0.477, 0.8121, 0.3665], ["O", 0.4036, 0.8368, 0.8643], ["Mg", 0.8202, 0.6207, 0.5272], ["O", 0.135, 0.6869, 0.2263], ["Mg", 0.8113, 0.7157, 0.2584], ["Mg", 0.4303, 0.4629, 0.7179], ["O", 0.3663, 0.9627, 0.3881], ["Mg", 0.8779, 0.4423, 0.3208], ["Mg", 0.6669, 0.4945, 0.6908], ["Zr", 0.3852, 0.7939, 0.0445], ["O", 0.904, 0.3901, 0.0369], ["Mg", 0.0707, 0.3906, 0.9868], ["O", 0.3055, 0.4398, 0.8357], ["Mg", 0.1405, 0.928, 0.705], ["Mg", 0.9389, 0.8278, 0.5662], ["O", 0.7745, 0.3616, 0.7008], ["Mg", 0.2341, 0.0647, 0.0074], ["O", 0.2769, 0.6643, 0.9656], ["Mg", 0.9455, 0.2316, 0.335], ["O", 0.4904, 0.3002, 0.7673], ["O", 0.2007, 0.2428, 0.7415], ["O", 0.258, 0.4129, 0.5672], ["O", 0.4062, 0.352, 0.0351], ["Mg", 0.1873, 0.3551, 0.3991], ["Zr", 0.2503, 0.6005, 0.551], ["O", 0.1156, 0.7836, 0.7968], ["Mg", 0.8627, 0.7894, 0.0333], ["O", 0.0368, 0.3741, 0.3216], ["O", 0.3911, 0.6448, 0.6848], ["O", 0.1525, 0.59, 0.6977], ["O", 0.7932, 0.9076, 0.6118], ["Mg", 0.8506, 0.4096, 0.8511], ["O", 0.9161, 0.6866, 0.6589], ["O", 0.8946, 0.8503, 0.8667], ["O", 0.178, 0.4718, 0.0944], ["Mg", 0.7728, 0.7593, 0.7386], ["O", 0.4986, 0.0596, 0.6865], ["O", 0.0421, 0.965, 0.5701], ["Mg", 0.6745, 0.1712, 0.3134], ["Zr", 0.7458, 0.2999, 0.0883], ["Mg", 0.4642, 0.1123, 0.0777], ["O", 0.7478, 0.9207, 0.0533], ["O", 0.9221, 0.579, 0.2395], ["Mg", 0.9981, 0.164, 0.0927], ["Zr", 0.9996, 0.6357, 0.8041], ["Mg", 0.267, 0.7107, 0.7972], ["Mg", 0.6713, 0.6205, 0.9452], ["O", 0.7128, 0.0023, 0.3055], ["O", 0.0257, 0.4493, 0.8318], ["O", 0.9173, 0.129, 0.7928], ["O", 0.8321, 0.1417, 0.0609]]}, "run_times": ["r²SCAN and HSE06 on the channel's crystal in our DFT code (8 atoms): 8 s on 16 vCPUs (Intel Xeon).", "melt, quench and vibrations of the glass with PET-MAD, 6 runs (126 atoms): 2,578 to 4,205 s each on 4 vCPUs (AMD EPYC).", "r²SCAN relaxation of the glass in our DFT code, 6 runs (126 atoms): 123 to 286 s each on 16 vCPUs (AMD EPYC, Intel Xeon).", "levels of the glass in our DFT code, once with HSE06 and twice with dielectric-dependent PBE0, 6 runs (126 atoms): 261 to 493 s each on 16 vCPUs (AMD EPYC, Intel Xeon).", "melt and quench of the insulator on the channel with PET-MAD, 10 runs (298 atoms): 1,507 to 1,904 s each on 16 vCPUs (AMD EPYC).", "r²SCAN relaxation of the stack in our DFT code, 10 runs (394 atoms): 179 to 735 s each on 16 vCPUs (AMD EPYC, Intel Xeon)."]}